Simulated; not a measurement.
{"series": "HCl through sheets with a ten-atom hole (two fused rings) whose 8 rim atoms each carry one H", "what_changes": "the sheet", "about": "These values are gathered from the members' own records, and the series may have further members that aren't given here. A pair of members is compared in the methods that have both. The methods disagree on it if two put it in opposite orders, each by more than any stated margin, and it's otherwise too close to tell if one is within that margin. Signs are counted likewise. A percentage is null where the mean size is within the margin. Agreement between methods doesn't show that they're right.", "quantities": [{"quantity": "the highest saddle on the lowest way through that was found, over the free gas and the empty sheet (negative where it's no barrier to a molecule that comes from the gas), in eV", "methods_and_checks": ["Plane-wave PAW DFT in VASP 6.6.1, on a neutral, free-standing sheet. r²SCAN+rVV10 (in TaS₂ and NbS₂, rev-vdW-DF2) relaxed the minima and paths, which the learned potential PET-MAD-S 1.6 proposed, and the other functionals are single points at its structures. Energies are static, with no zero-point terms. This kind missed four of its five marks against measurements, in r²SCAN+rVV10, one of them only for want of two rates. The barriers out of bilayer silica's cage for Ar, Kr and Xe are 1% under, 11% over and 22% over those that we infer from release temperatures on Ru (Zhong et al., Adv. Funct. Mater. 29, 1806583), so their rise from Ar to Xe is 57% too steep. Ten wells on graphene are 19% deeper in all than values scaled from graphite's, and neon's twice as deep. Three wells' heights are within 4%. Of twelve measured limits on rates through perfect sheets, ten are met, and for two we have no rate. We found no measured barrier for a known vacancy, boundary or hole, so those are unchecked. The search can miss a lower path or minimum. Eight random cases were searched again, harder and from another seed: seven gave the same within 2 meV, and one a top 16% higher. In cells 1.8 times as large, three cases on graphene and h-BN had tops and wells within 7%. The other functionals are at the main one's lattice constant, so part of their spread is strain. In graphene and h-BN, RPBE gains about 0.8 eV for each Å by which the sheet's bonds lengthen in all, which can be most of a low barrier, and rev-vdW-DF2 a third of that. On the chalcogenides that turns the relaxations' noise into up to 0.01 eV, or all of helium's well. "], "members": [{"member": "graphene", "note": "At the top the sheet's bonds are 0.47 Å longer in all than when it is empty. By a fit across our cases, that alone lowers RPBE+D3(0)'s value by about 0.4 eV, as the sheet isn't at its own lattice constant, so the spread here isn't that of the fully relaxed methods.", "r²SCAN+rVV10": 0.189, "HSE06+D3(BJ)": 0.3, "rev-vdW-DF2": 0.125, "RPBE+D3(0)": -0.109}, {"member": "monolayer h-BN", "note": "At the top the sheet's bonds are 0.49 Å longer in all than when it is empty. By a fit across our cases, that alone lowers RPBE+D3(0)'s value by about 0.4 eV, as the sheet isn't at its own lattice constant, so the spread here isn't that of the fully relaxed methods.", "r²SCAN+rVV10": 0.187, "HSE06+D3(BJ)": 0.304, "rev-vdW-DF2": 0.116, "RPBE+D3(0)": -0.068}], "agreement": {"margin": 0.05, "all methods": {"on_each_member's_sign": {"agree": 0, "disagree": 2}, "on_each_pair's_order": {"agree": 0, "disagree": 0, "too_close_to_tell": 1}}, "HSE06+D3(BJ) against r²SCAN+rVV10": {"on_each_member's_sign": {"agree": 2, "disagree": 0}, "on_each_pair's_order": {"agree": 0, "disagree": 0, "too_close_to_tell": 1}, "mean_difference": 0.114, "mean_absolute_difference_as_percent_of_the_mean_size": 60.6, "mean_absolute_difference_in_changes_between_members_as_percent_of_their_mean_size": null}, "rev-vdW-DF2 against r²SCAN+rVV10": {"on_each_member's_sign": {"agree": 2, "disagree": 0}, "on_each_pair's_order": {"agree": 0, "disagree": 0, "too_close_to_tell": 1}, "mean_difference": -0.0675, "mean_absolute_difference_as_percent_of_the_mean_size": 35.9, "mean_absolute_difference_in_changes_between_members_as_percent_of_their_mean_size": null}, "RPBE+D3(0) against r²SCAN+rVV10": {"on_each_member's_sign": {"agree": 0, "disagree": 2}, "on_each_pair's_order": {"agree": 0, "disagree": 0, "too_close_to_tell": 1}, "mean_difference": -0.276, "mean_absolute_difference_as_percent_of_the_mean_size": 147.1, "mean_absolute_difference_in_changes_between_members_as_percent_of_their_mean_size": null}}}, {"quantity": "the lowest unbonded minimum that was found at the opening before any hump of the way through, from above, over the free gas and the empty sheet (negative where it binds), in eV", "methods_and_checks": ["Plane-wave PAW DFT in VASP 6.6.1, on a neutral, free-standing sheet. r²SCAN+rVV10 (in TaS₂ and NbS₂, rev-vdW-DF2) relaxed the minima and paths, which the learned potential PET-MAD-S 1.6 proposed, and the other functionals are single points at its structures. Energies are static, with no zero-point terms. This kind missed four of its five marks against measurements, in r²SCAN+rVV10, one of them only for want of two rates. The barriers out of bilayer silica's cage for Ar, Kr and Xe are 1% under, 11% over and 22% over those that we infer from release temperatures on Ru (Zhong et al., Adv. Funct. Mater. 29, 1806583), so their rise from Ar to Xe is 57% too steep. Ten wells on graphene are 19% deeper in all than values scaled from graphite's, and neon's twice as deep. Three wells' heights are within 4%. Of twelve measured limits on rates through perfect sheets, ten are met, and for two we have no rate. We found no measured barrier for a known vacancy, boundary or hole, so those are unchecked. The search can miss a lower path or minimum. Eight random cases were searched again, harder and from another seed: seven gave the same within 2 meV, and one a top 16% higher. In cells 1.8 times as large, three cases on graphene and h-BN had tops and wells within 7%. The other functionals are at the main one's lattice constant, so part of their spread is strain. In graphene and h-BN, RPBE gains about 0.8 eV for each Å by which the sheet's bonds lengthen in all, which can be most of a low barrier, and rev-vdW-DF2 a third of that. On the chalcogenides that turns the relaxations' noise into up to 0.01 eV, or all of helium's well. "], "members": [{"member": "graphene", "r²SCAN+rVV10": -0.261, "HSE06+D3(BJ)": -0.231, "rev-vdW-DF2": -0.255, "RPBE+D3(0)": -0.324}, {"member": "monolayer h-BN", "r²SCAN+rVV10": -0.242, "HSE06+D3(BJ)": -0.207, "rev-vdW-DF2": -0.243, "RPBE+D3(0)": -0.294}], "agreement": {"margin": 0.02, "all methods": {"on_each_member's_sign": {"agree": 2, "disagree": 0}, "on_each_pair's_order": {"agree": 0, "disagree": 0, "too_close_to_tell": 1}}, "HSE06+D3(BJ) against r²SCAN+rVV10": {"on_each_member's_sign": {"agree": 2, "disagree": 0}, "on_each_pair's_order": {"agree": 0, "disagree": 0, "too_close_to_tell": 1}, "mean_difference": 0.0325, "mean_absolute_difference_as_percent_of_the_mean_size": 12.9, "mean_absolute_difference_in_changes_between_members_as_percent_of_their_mean_size": null}, "rev-vdW-DF2 against r²SCAN+rVV10": {"on_each_member's_sign": {"agree": 2, "disagree": 0}, "on_each_pair's_order": {"agree": 0, "disagree": 0, "too_close_to_tell": 1}, "mean_difference": 0.0025, "mean_absolute_difference_as_percent_of_the_mean_size": 1.4, "mean_absolute_difference_in_changes_between_members_as_percent_of_their_mean_size": null}, "RPBE+D3(0) against r²SCAN+rVV10": {"on_each_member's_sign": {"agree": 2, "disagree": 0}, "on_each_pair's_order": {"agree": 0, "disagree": 0, "too_close_to_tell": 1}, "mean_difference": -0.0575, "mean_absolute_difference_as_percent_of_the_mean_size": 22.9, "mean_absolute_difference_in_changes_between_members_as_percent_of_their_mean_size": null}}}]}